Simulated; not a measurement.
{"subject": "Diffusion of one W adatom on Cu(111) with Cr in a quarter of its top layer", "series": ["Adatoms on Cu(111) with Cr in a quarter of its top layer, in which the adatom changes", "W adatoms on Cu(111), with a solute in a quarter of its top layer, in which the solute changes"], "substrate": "The cell has Cr₄Cu₆₀ and one adatom, in 10.08 × 10.08 Å at 60°, and is 21.7 Å high. It was cut from the fcc crystal (a = 3.564 Å in PBEsol), with close-packed rows along x, and its lowest 32 atoms are held. The added element's arrangement is a chosen model, p(2×2), and wasn't compared with others, such as mixed, clustered or misfitted ones. In PBEsol the slab's moments of over 0.3 μB are all parallel. The clean slab was relaxed in each semilocal method, also from one random shake, which found nothing lower by over 0.02 eV. No other reconstruction was tried, whatever the real face does.", "method": {"PBEsol": "Plane-wave PAW in the DFT code, with a cutoff of 420 eV (the middle of a smooth one), 3 × 3 k-points centred on Γ, Gaussian smearing of 0.15 eV extrapolated to zero, and a dipole correction. Spin is collinear, with a free moment. Each site and saddle is converged to 0.03 eV/Å on DFT's own forces, and each saddle's DFT curvature along its path is negative or nearly zero, unless a doubt says otherwise. Forces had an SCF tolerance of 1e-6 eV an atom, which is looser than the default. Each energy had the default, and the program's search for lower electronic states. In a magnetic slab that search keeps the order of the slab's moments.", "r²SCAN+rVV10": "Converged in the same way at its own lattice constant (-0.1%), with a cutoff of 510 eV. PBEsol's points didn't give its barriers, so it had a search of its own, from those paths.", "RPBE": "Converged in the same way at its own lattice constant (+3.1%), with a cutoff of 420 eV. Its points began at PBEsol's, and it had no search of its own for other sites or paths.", "search": "The learned potential PET-OMat-S v1.0.0, corrected to this case's 41 PBEsol points, proposed the structures. From 10 unlike places it found 1 site and traced 3 paths between sites, and 3 exchanges with one surface atom, of which DFT followed the lowest if it came within about 0.6 eV of the hops. Every energy here is DFT's, but which sites a saddle joins, and the stability of each point in other directions, rest on that corrected potential.", "left_out": "The energies have no zero-point or thermal part, and no spin–orbit coupling. The cell is neutral, and the surface has no defects but those named."}, "known_errors": ["No measurement on a strained, capped, alloyed or partly covered metal was compared. Against 87 measured barriers on flat faces, mostly of metals, r²SCAN+rVV10's median error is 26% (0.08 eV), more often too high than too low, which misses our mark of 20%. Between cases that share an adatom or a substrate and differ by over 0.1 eV, it has the right order in 169 of 186 pairs, with a mean error of 47% of the mean difference. The measurements have errors too, and those of different laboratories sometimes differ severalfold. On the 67 that all three have, the median errors are 25% in r²SCAN+rVV10, 26% in PBEsol and 19% in RPBE.", "Against 26 measured adsorption energies of metal atoms, nearly all on metals, r²SCAN+rVV10's median error is 26% (0.53 eV; always guessing the measured median gives 15%), and it binds too strongly in 21. That misses our mark of 10%.", "A harder search from other starts, begun on another potential, was made for 24 random cases of this sort. It changed none of 31 barriers by over 0.03 eV, and 2 more had a value in only one of the searches. Rearranged structures are only met by chance, and it met one over 0.1 eV below the usual search's lowest in 1 of those cases. In one its lowest site was 1.6 eV (20%) higher.", "In 15 random cases on flat metals, two more layers with a finer k-mesh and more vacuum changed barriers by a mean of 0.01 eV (2% of their mean size) and at most 0.03 eV, and adsorption energies by a mean of 0.04 eV (1% or less of their mean size) and at most 0.14 eV. In 1 case the larger cell gave no barrier. In one more the two cells' lowest sites were unlike structures, 2.8 eV apart.", "In 11 random cases on flat metals, a wider cell changed barriers by a mean of 0.01 eV (3% of their mean size) and at most 0.07 eV, and adsorption energies by a mean of 0.04 eV (1% of their mean size) and at most 0.11 eV. In one more the two cells' lowest sites were unlike structures, 1.1 eV apart."], "meanings": "An adsorption energy is from the clean slab and the free atom, and is negative where the atom binds. A barrier for hopping is the highest saddle on the lowest route that was found from the adatom's lowest site to a copy of it, less that site's energy. A structure counts as rearranged, and not as a site, if an atom of the slab has left its place, or if the adatom lies over 2 Å below where it would touch the slab from above (by covalent radii). In an exchange the adatom takes a surface atom's place, and that atom becomes the adatom. Its barrier also counts from the lowest site.", "doubts": ["Some of these results are doubtful; see the notes after them."], "energies_eV": {"barrier for hopping, in the easiest direction": {"PBEsol": 1.228, "r²SCAN+rVV10": 0.187, "RPBE": 0.803}, "barrier for exchange with a surface atom": {"PBEsol": 1.457, "RPBE": 1.156}, "adsorption energy": {"PBEsol": -5.792, "r²SCAN+rVV10": -4.125, "RPBE": -4.129}, "energy after an exchange, from the adatom's lowest site": {"PBEsol": -1.176}}, "agreement_between_methods": ["The barrier for hopping spans 1.041 eV among these 3 methods, or 141% of their mean size.", "The adsorption energy spans 1.667 eV among these 3 methods, or 36% of their mean size.", "Of the easiest hop and exchange, the easiest hop is lower in PBEsol and RPBE.", "They agree on the sign of each energy that more than one of them gives."], "rates_per_second": {"about": "At 25, 100, 250 and 400 °C, for crossing one copy of that saddle from the site that its barrier counts from, by transition-state theory with no tunnelling or recrossing. Every method takes PBEsol's prefactors, which treat the adatom alone, on a held slab, as a quantum harmonic oscillator. The prefactors haven't been checked against measurements, and an error of 0.1 eV in a barrier changes a rate 49-fold at 25 °C and 5.6-fold at 400 °C.", "hopping, in the easiest direction": {"prefactor": "1.6e12, 1.6e12, 1.6e12, 1.6e12 (from vibrations of 1.2, 2.2 and 6.4 THz at the site, and 2.5 and 4.2 THz across the saddle)", "PBEsol": "2.9e-9, 4.2e-5, 2.4e0, 1.0e3", "r²SCAN+rVV10": "1.1e9, 4.9e9, 2.6e10, 6.4e10", "RPBE": "4.4e-2, 2.3e1, 3.0e4, 1.6e6", "fastest_over_slowest": "3.9e17, 1.1e14, 1.1e10, 6.2e7"}, "exchange with a surface atom": {"prefactor": "1.6e12, 1.6e12, 1.6e12, 1.6e12 (assumed to be that for hopping in the easiest direction, so these rates may be tenfold off or more)", "PBEsol": "3.9e-13, 3.4e-8, 1.5e-2, 2.0e1", "RPBE": "4.7e-8, 4.0e-4, 1.2e1, 3.6e3", "fastest_over_slowest": "1.2e5, 1.2e4, 7.9e2, 1.8e2"}}, "routes_in_PBEsol": {"barrier for hopping, in the easiest direction": "Routes of this height span the whole plane. On the corrected potential one of them has 2 moves, of 1.0 and 4.0 Å, and advances by (5.0, 0.0) Å.", "barrier for exchange with a surface atom": "On the corrected potential the Cu atom that is pushed out ends 2.8 Å from where the adatom was."}, "sites_and_saddles_in_PBEsol": {"lowest site": {"place": "0.6 Å from the site atop an atom", "nearest_neighbours_A": "1 Cr at 1.95", "height_over_the_clean_slab's_outermost_atom_A": 1.46, "most_displaced_atom_of_the_slab": "Cr, by 0.38 Å", "adatom's_Bader_charge_e": 0.19, "adatom's_Hirshfeld_moment_muB_along_the_top_layer's": -0.25, "change_in_the_work_function_eV": -0.38, "atoms_around_the_adatom_A": "W 0.00 0.00 0.00; Cr -0.59 0.34 -1.83; Cu 0.77 -1.88 -1.54; Cu 2.01 0.28 -1.54; Cu -1.73 -1.85 -1.48; Cu 0.73 2.43 -1.48; Cu -3.02 0.28 -1.55; Cu -1.75 2.48 -1.55; Cu 0.78 -0.45 -3.71; Cu 3.29 -1.90 -1.59; Cu -1.82 -0.48 -3.72; Cu -0.50 1.81 -3.72"}, "saddle of the hop": {"energy_over_the_lowest_site_eV": 1.228, "place": "0.6 Å from an hcp hollow (above an atom of the second layer)", "nearest_neighbours_A": "1 Cu at 2.31, 2 Cu at 2.51, 2 Cr at 2.69", "height_over_the_clean_slab's_outermost_atom_A": 1.51, "most_displaced_atom_of_the_slab": "Cu, by 0.45 Å", "adatom's_Bader_charge_e": 0.09, "adatom's_Hirshfeld_moment_muB_along_the_top_layer's": -1.93, "change_in_the_work_function_eV": -0.48, "adatom's_rough_share_of_the_motion_along_the_path": 0.7, "atoms_around_the_adatom_A": "W 0.00 0.00 0.00; Cu 0.97 0.56 -2.02; Cu -0.64 -1.81 -1.63; Cu -1.88 0.35 -1.62; Cr 1.80 -1.62 -1.17; Cr -0.51 2.37 -1.17; Cu 3.31 0.40 -1.65; Cu 2.00 2.67 -1.65; Cu -0.54 -0.31 -3.72; Cr -3.14 -1.81 -1.49"}, "saddle of the exchange": {"energy_over_the_lowest_site_eV": 1.457, "nearest_neighbours_A": "1 Cr at 1.97", "height_over_the_clean_slab's_outermost_atom_A": 1.38, "most_displaced_atom_of_the_slab": "Cu, by 2.04 Å, with its neighbours 1 Cu at 2.30, 1 W at 2.46, 1 Cu at 2.47, 1 Cr at 2.60 Å", "adatom's_Bader_charge_e": 0.26, "adatom's_Hirshfeld_moment_muB_along_the_top_layer's": -0.51, "change_in_the_work_function_eV": -0.31, "adatom's_rough_share_of_the_motion_along_the_path": 0.47, "atoms_around_the_adatom_A": "W 0.00 0.00 0.00; Cr 0.82 0.73 -1.63; Cu -1.76 0.67 -1.57; Cu 0.24 -2.45 0.11; Cu 1.94 -1.48 -1.40; Cu -0.44 2.85 -1.46; Cu -0.49 -0.06 -3.60; Cu 3.28 0.68 -1.51; Cu -3.02 -1.47 -1.54; Cu 2.06 2.92 -1.50; Cr -1.62 -3.54 -1.33; Cu 2.05 -0.08 -3.60"}, "end of the exchange": {"energy_over_the_lowest_site_eV": -1.176, "nearest_neighbours_A": "2 Cr at 2.42, 1 Cu at 2.45, 2 Cu at 2.55, 2 Cu at 2.58, 1 Cu at 2.60, 2 Cu at 2.64", "height_over_the_clean_slab's_outermost_atom_A": -0.07, "most_displaced_atom_of_the_slab": "Cu, by 2.49 Å, with its neighbours 2 Cu at 2.39, 1 W at 2.45 Å", "place": "in the place of the atom that it pushed out", "adatom's_Bader_charge_e": 0.23, "adatom's_Hirshfeld_moment_muB_along_the_top_layer's": -0.51, "change_in_the_work_function_eV": -0.24, "atoms_around_the_adatom_A": "W 0.00 0.00 0.00; Cr 1.24 2.07 0.12; Cr -1.18 -2.11 0.12; Cu 1.43 -0.83 1.80; Cu -1.28 2.21 -0.06; Cu -2.55 0.00 -0.06; Cu -1.24 -0.76 -2.14; Cu 0.04 1.45 -2.14; Cu 1.30 -0.75 -2.12; Cu 2.64 -0.01 -0.09; Cu 1.33 -2.28 -0.09; Cu -2.49 1.44 -2.11; Cu 2.55 1.43 -2.12; Cu 0.03 -2.92 -2.12"}}, "in_the_other_searches": {"r²SCAN+rVV10": {"lowest site": {"place": "0.5 Å from the site atop an atom", "nearest_neighbours_A": "1 Cr at 2.03", "size_of_the_adatom's_moment_muB": 2.03}, "saddle of the easiest hop": {"place": "0.2 Å from a bridge", "nearest_neighbours_A": "1 Cr at 2.32, 2 Cu at 2.43", "size_of_the_adatom's_moment_muB": 2.75}}}, "clean_surface": {"work_function_eV": {"PBEsol": 4.72, "r²SCAN+rVV10": 4.65, "RPBE": 4.41}, "top_layer's_d_band_centre_from_the_Fermi_level_eV": {"PBEsol": {"Cr": 0.4, "Cu": -2.69}}, "largest_Hirshfeld_moment_of_an_atom_muB": {"PBEsol": 3.6, "r²SCAN+rVV10": 3.91, "RPBE": 3.83}}, "free_atom": {"moment_muB": {"PBEsol": 6.0, "r²SCAN+rVV10": 6.0, "RPBE": 6.0}, "note": "Each is that method's lowest state, while the real atom has 4 unpaired electrons (by ASE's table)."}, "notes_on_the_results": {"doubts": ["The search in r²SCAN+rVV10 ended with a site or path that DFT hadn't converged and that might change a barrier.", "The separate search in r²SCAN+rVV10 gave a lower barrier for hopping in the easiest direction. Its saddle isn't quite PBEsol's, so the difference may be a missed path's, and not the functional's.", "The methods give the adatom unlike spins at its lowest site, with 0.3 μB in PBEsol, 2.0 μB in r²SCAN+rVV10 and 1.3 μB in RPBE."]}, "run_times": ["r²SCAN+rVV10 relaxation of a bulk metal in the DFT code (1 atoms): 8 s on 8 vCPUs (AMD EPYC).", "r²SCAN+rVV10 relaxation of a clean slab (64 atoms): 335 s on 16 vCPUs (AMD EPYC).", "PBEsol relaxation of a bulk metal in the DFT code (1 atoms): 7 s on 8 vCPUs (AMD EPYC).", "PBEsol relaxation of a clean slab, 2 runs (64 atoms): 41 to 304 s each on 16 vCPUs (Intel Xeon).", "search for sites and paths on the learned potential PET-OMat-S v1.0.0 (65 atoms): 196 s on 8 vCPUs (AMD EPYC).", "PBEsol single points that steer the search in the DFT code, 11 runs (65 atoms): 17 to 35 s each on one H100.", "search for sites and paths on the learned potential PET-OMat-S v1.0.0, corrected to the DFT points so far, 10 runs (65 atoms): 91 to 417 s each on 8 vCPUs (AMD EPYC, Intel Xeon).", "PBEsol points that settle a minimum, and its search for lower states, in the DFT code, 4 runs (65 atoms): 67 to 90 s each on one H100.", "PBEsol points that settle a saddle, and its search for lower states, in the DFT code, 3 runs (65 atoms): 64 to 89 s each on one H100.", "PBEsol single point of a clean slab, with the search for lower states, in the DFT code (64 atoms): 142 s on 16 vCPUs (AMD EPYC).", "PBEsol states of a free atom in the DFT code (1 atoms): 13 s on 8 vCPUs (AMD EPYC).", "PBEsol single points for the adatom's vibrations in the DFT code, 2 runs (65 atoms): 28 to 37 s each on one H100.", "r²SCAN+rVV10 single point of a clean slab, with the search for lower states, in the DFT code (64 atoms): 388 s on 16 vCPUs (Intel Xeon).", "r²SCAN+rVV10 states of a free atom in the DFT code (1 atoms): 32 s on 8 vCPUs (AMD EPYC).", "r²SCAN+rVV10 points that settle a saddle, and its search for lower states, in the DFT code, 5 runs (65 atoms): 63 to 245 s each on one H100.", "r²SCAN+rVV10 points that settle a minimum, and its search for lower states, in the DFT code, 3 runs (65 atoms): 61 to 128 s each on one H100.", "r²SCAN+rVV10 single points that steer the search in the DFT code, 5 runs (65 atoms): 17 to 53 s each on one H100.", "RPBE relaxation of a bulk metal in the DFT code (1 atoms): 6 s on 8 vCPUs (AMD EPYC).", "RPBE relaxation of a clean slab, 2 runs (64 atoms): 44 to 159 s each on 16 vCPUs (AMD EPYC).", "RPBE single point of a clean slab, with the search for lower states, in the DFT code (64 atoms): 139 s on 16 vCPUs (AMD EPYC).", "RPBE states of a free atom in the DFT code (1 atoms): 13 s on 8 vCPUs (AMD EPYC).", "RPBE points that settle a saddle, and its search for lower states, in the DFT code, 2 runs (65 atoms): 63 to 93 s each on one H100.", "RPBE points that settle a minimum, and its search for lower states, in the DFT code, 2 runs (65 atoms): 42 to 77 s each on one H100."]}